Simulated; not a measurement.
{"formula": "FeCo6Pt", "space_group": "C2/m", "property": "plasma frequency and Fermi velocity", "method": {"name": "r²SCAN", "program": "The DFT code and BoltzTraP2 26.3.1", "known_error": "In our tests on 28 metals, its plasma frequencies missed the measured ones by 13% in the median and were mostly too high, most of all in the magnets Fe and FeSn, at 1.7 and 2.6 times the measured."}, "notes": ["BoltzTraP2 interpolated the bands from 4682 irreducible k-points. The sums over the Fermi surface are at 300 K, without spin–orbit coupling. The plasma frequency is Drude's, unscreened. All electrons are taken to have one mean free path λ, which isn't calculated. Correlations that make electrons heavier are left out.", "These are the figures of the magnetic order that is given, and can change much with that order.", "The remaining notes are on the crystal's structure and ground state.", "r²SCAN puts the magnetic metals Cr, Fe and Co too low in energy beside many of their compounds, so one that has been made can seem unstable, most of all where that element is among its competing phases.", "r²SCAN can give a metal moments that are too large, or that the real one lacks, and can choose the wrong order."], "structure": {"cell": {"a": 8.055, "b": 3.575, "c": 7.235, "beta": 116.72}, "sites": [["Fe", "2a", 0, 0, 0], ["Co", "4i", 0.2437, 0, 0.3644], ["Co", "4i", 0.2531, 0, 0.8781], ["Co", "4i", 0.4958, 0, 0.2413], ["Pt", "2c", 0, 0, 0.5]], "relaxed_in": "r²SCAN", "starting_structure": "a calculated one from the Alexandria database"}, "values": {"plasma_frequency_eV": 6.08, "rms_fermi_velocity_1e5_m_per_s": 4.5, "resistivity_times_mean_free_path_1e-16_ohm_m2": 8.07, "lowest_plasma_frequency_eV": 5.98, "highest_plasma_frequency_eV": 6.23, "resistivity_times_mean_free_path_along_best_axis_1e-16_ohm_m2": 6.76, "resistivity_times_mean_free_path_along_worst_axis_1e-16_ohm_m2": 9.18, "spin_polarisation_of_current_percent": 57}, "ground_state": {"method": "r²SCAN", "program": "dft", "energy_above_hull_meV_per_atom": 91, "magnetic_order": "ferromagnetic"}, "notes_on_the_results": {"notes": ["The plasma frequency is 6.23 eV along b, 6.02 at 6° from c and 5.98 at 6° from the normal to the bc plane, with a root mean square of 6.08.", "The resistivity times λ is 6.76 × 10⁻¹⁶ Ω m² along b, 8.70 at 5° from c and 9.18 at 5° from the normal to the bc plane, with a harmonic mean of 8.07.", "The mean plasma frequency is 5.38 eV for the majority spin and 2.83 eV for the minority spin, which add in squares. In these sums the two spins have 0.13 and 0.68 states per eV and atom, with root-mean-square velocities of 9.83 and 2.29 × 10⁵ m/s. With one relaxation time, the current's spin polarisation is 57%, in favour of the majority spin."]}, "run_times": {"this_property": ["r²SCAN single point with band energies, 21 runs (8 atoms, 960 k-points, spin-polarised): from 21 s (bands at 419 k-points) to 37 s (bands at 320 k-points) on 16 vCPUs, summing to 9.8 min.", "BoltzTraP2, band interpolation and Boltzmann transport, 3 runs (8 atoms, 18 bands): from 51 s (224 irreducible k-points) to 66 s (1,677 irreducible k-points) on 4 vCPUs (AMD EPYC), summing to 2.9 min.", "BoltzTraP2, band interpolation and Boltzmann transport (8 atoms, 18 bands, 4,682 irreducible k-points): 93 s on 32 vCPUs (AMD EPYC).", "Together these used 3.6 vCPU-hours."]}}